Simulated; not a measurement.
{"formula": "Mg4CoIn", "space_group": "Immm", "property": "magnetic ground state among collinear orders", "method": {"name": "r²SCAN", "program": "dft", "known_error": "On metals of V to Ni other than oxides and halides in our tests, it told rightly whether a magnet has a net moment or is an antiferromagnet in 82 of 96, made strong magnets' net moments 14% too large on average, and gave moments to 13 of 22 that have no magnetic order. Its competing phases and elements may have used any of our builds. Put on one zero, their energies agreed within 0.13 meV per atom in nine of ten, but about one magnetic run in fifty ended in another state."}, "notes": ["The moments are spins alone, and a site's is that within a sphere whose radius is about 0.4 of its atom's shortest bond.", "r²SCAN puts the magnetic metals Cr, Fe and Co too low in energy beside many of their compounds, so one that has been made can seem unstable, most of all where that element is among its competing phases.", "Plain r²SCAN's moments in the antiferromagnetic metals that we tested were about right where the measured ones are large, but 1 to 2 μB too high where those are about 2 μB or less. Plain r²SCAN also gives moments, small or large, to many metals that have no magnetic order."], "caution": "Some of these results are doubtful; see the notes after them.", "values": {"magnetic_order": "antiferromagnetic", "kind_of_order_is_decided_in_this_method": true, "net_moment_μB_per_formula_unit": 0.0, "site_moments_μB": {"Co": [1.4, -1.4]}, "list_of_orders": [{"order": "the ground state's order (spins opposed in none of the Co–Co pairs at 2.37 Å, none at 2.59 Å, all at 7.21 Å and half at 7.70 Å)", "energy_meV_per_magnetic_atom": -12.8}, {"order": "spins opposed in none of the Co–Co pairs at 2.37 Å, none at 2.59 Å, none at 7.21 Å and all at 7.70 Å", "energy_meV_per_magnetic_atom": -0.7}, {"order": "parallel spins", "energy_meV_per_magnetic_atom": 0}, {"order": "spins opposed in all of the Co–Co pairs at 2.37 Å, none at 2.59 Å, none at 7.21 Å and half at 7.70 Å", "energy_meV_per_magnetic_atom": 113}]}, "structure": {"cell": {"a": 4.957, "b": 7.201, "c": 13.648}, "sites": [["Mg", "4g", 0, 0.3014, 0], ["Mg", "4i", 0, 0, 0.1735], ["Mg", "8l", 0, 0.2576, 0.3732], ["Co", "4e", 0.2605, 0, 0], ["In", "4j", 0.5, 0, 0.3115]], "relaxed_in": "r²SCAN", "starting_structure": "a calculated one from the Alexandria database"}, "ground_state": {"method": "r²SCAN", "program": "dft", "energy_above_hull_meV_per_atom": 58}, "notes_on_the_results": {"notes": ["By their coarse meshes of k-points, the list's energies can be several meV off.", "Spins are parallel out to 4.96 Å, and opposed in all of the Co–Co pairs at 7.20 Å and in none at 7.33 Å. The spins form alternating (011) layers, 6.4 Å apart.", "This is the lowest state found from 11 collinear starts. The list's distances and energies, per Co, are from rougher runs with fewer k-points, on the structure relaxed from parallel spins. With the two compared states relaxed and with the full k-points, this state lies 15.0 meV per Co below parallel spins. The list leaves out further states, from +115 up.", "In its magnetic order, a distortion shifts atoms by up to 0.02 Å, which is averaged out in the structure that is given."]}}